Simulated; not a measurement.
{"formula": "Y4C2Sb", "space_group": "Cmcm", "property": "core-level shift in X-ray photoemission", "of": {"line": "Sb 3d", "reference": "antimony, in space group 166"}, "method": {"name": "r²SCAN without spin–orbit coupling, with a core electron lifted to the Fermi level on one atom in a supercell of 70 atoms, and the valence electrons relaxed (ΔSCF). Our own script subtracts the reference crystal's result", "program": "VASP 6.6.1", "known_error": "Our only tests on magnets were ten lines of Fe, Co, Ni, NiO, Co₃Sn₂S₂, CuBi₂O₄ and VN (to which r²SCAN gives moments), of which divalent Cu's lay 1.5 eV below the measured one, and the others from 0.7 below to 0.4 above, while in ionic oxides without moments most lines were about 1 eV too high."}, "notes": ["A positive shift is a higher binding energy than the reference's. The initial-state part is from the level's depth in the ground state, and the screening part is positive where the hole is screened less well than in the reference. Satellites, vibrations and surfaces are left out.", "The level's depth is from the crystal's own cell, and the screening part from two runs of the supercell with the same settings, with the hole and without. There the hole's atom is a species of its own, and the others may have softer PAW files.", "The reference was calculated at its measured structure.", "The remaining notes are on the crystal's structure and ground state.", "r²SCAN can give a metal moments that are too large, or that the real one lacks, and can choose the wrong order."], "caution": "The crystal's structure or ground state is in some doubt; see the notes after the results.", "structure": {"cell": {"a": 3.848, "b": 12.315, "c": 12.808}, "sites": [["Y", "4a", 0, 0, 0], ["Y", "4c", 0, 0.4207, 0.25], ["Y", "8f", 0, 0.2614, 0.6029], ["C", "8f", 0, 0.3638, 0.0587], ["Sb", "4c", 0, 0.1105, 0.25]], "relaxed_in": "r²SCAN", "starting_structure": "a calculated one from the Alexandria database"}, "values": {"binding_energy_from_the_fermi_level_eV": 527.32, "binding_energy_shift_eV": -0.88, "initial_state_part_eV": -1.18, "screening_part_eV": 0.31, "counted_from": "the Fermi level", "reference_counted_from": "the Fermi level"}, "ground_state": {"method": "r²SCAN", "program": "our DFT code", "energy_above_hull_meV_per_atom": 9, "magnetic_order": "ferromagnetic", "kind_of_order_is_decided_in_this_method": false}, "notes_on_the_results": {"notes": ["The spins were started in the crystal's ferromagnetic order. The reference, antimony, is calculated with no moments allowed, so any shift includes what the moments themselves do.", "The remaining notes are on the crystal's structure and ground state.", "The magnetic order is undecided, since a rougher run with opposed spins, which are slight within the atomic spheres, ended near or below parallel spins and wasn't followed up."]}, "run_times": {"this_property": ["VASP, r²SCAN ground state with its core levels, 2 runs: 48 s (2 atoms, 3,584 k-points) and 8.5 min (14 atoms, 324 k-points, spin-polarised) on 16 vCPUs (AMD EPYC).", "VASP, r²SCAN ΔSCF core-level binding energy from a ground state and a core-hole run, 2 runs: 2.2 min (32 atoms, 3×3×3 k-mesh) and 1.7 h (70 atoms, 16 k-points, spin-polarised) on 16 vCPUs (AMD EPYC).", "Together these used 31 vCPU-hours.", "Its runs, timed or not, include those on its reference."]}}